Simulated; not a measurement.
{"series": "Loss of a proton from Mn(II) with 1 × oxalate, at a net charge of q", "what_changes": "the net charge q, by protons", "about": "These values are gathered from the members' own records, and the series may have further members that aren't given here. A pair of members is compared in the methods that have both. The methods disagree on it if two put it in opposite orders, each by more than any stated margin, and it's otherwise too close to tell if one is within that margin. Signs are counted likewise. A percentage is null where the mean size is within the margin. Agreement between methods doesn't show that they're right.", "quantities": [{"quantity": "pKa, with 12 outer waters", "methods_and_checks": ["Single points in def2-TZVPD and SMD water, with any CCSD(T) in a local approximation (DLPNO) and near its basis limit, on B3LYP-D4's structures and vibrations of the lowest forms that a learned potential proposed, at 25 °C. Any CCSD(T) has ωB97M-V's outer waters. All methods share their arrangements, which scatter by about 6 kJ/mol a solute, so small differences between members may be chance. Against 183 pKa values of complexes and oxoacids that were measured, or follow from measured constants, ωB97M-V's values with 12 outer waters were 1.6 powers of ten off on average (26% of their mean size), with a mean error of −0.3. The other methods' average misses were: PBE0-D3(BJ) 2.2, r²SCAN-D4 2.6, CCSD(T) 2.1 (on 81). Between like-charged cases that differ only in the ion or the ligand, the 1548 changes were off by 55% of their measured mean size, and 90% of the 1221 of a power of ten or more had the right sign. Within one oxidation state, the 563 changes were off by 80% of their measured mean size, and 85% of the 362 of a power of ten or more had the right sign. The check of ωB97M-V, whose marks were 2 powers of ten, 50% and 85%, was missed. "], "members": [{"member": "q = +1", "note": "[Mn(C₂HO₄)(H₂O)₄]⁺ ⇌ [Mn(C₂O₄)(H₂O)₄] + H⁺.", "ωB97M-V": -1.2, "PBE0-D3(BJ)": -1.8, "r²SCAN-D4": -2.4}, {"member": "q = 0", "note": "[Mn(C₂O₄)(H₂O)₄] ⇌ [Mn(C₂O₄)(OH)(H₂O)₃]⁻ + H⁺.", "ωB97M-V": 10.2, "PBE0-D3(BJ)": 8.8, "r²SCAN-D4": 7.8}], "agreement": {"margin": 0.5, "all methods": {"on_each_member's_sign": {"agree": 2, "disagree": 0}, "on_each_pair's_order": {"agree": 1, "disagree": 0}}, "PBE0-D3(BJ) against ωB97M-V": {"on_each_member's_sign": {"agree": 2, "disagree": 0}, "on_each_pair's_order": {"agree": 1, "disagree": 0}, "mean_difference": -1.0, "mean_absolute_difference_as_percent_of_the_mean_size": 17.5, "mean_absolute_difference_in_changes_between_members_as_percent_of_their_mean_size": 7.0}, "r²SCAN-D4 against ωB97M-V": {"on_each_member's_sign": {"agree": 2, "disagree": 0}, "on_each_pair's_order": {"agree": 1, "disagree": 0}, "mean_difference": -1.8, "mean_absolute_difference_as_percent_of_the_mean_size": 31.6, "mean_absolute_difference_in_changes_between_members_as_percent_of_their_mean_size": 10.5}}}, {"quantity": "pKa, with no outer waters", "methods_and_checks": ["Single points in def2-TZVPD and SMD water, with any CCSD(T) in a local approximation (DLPNO) and near its basis limit, on B3LYP-D4's structures and vibrations of the lowest forms that a learned potential proposed, at 25 °C. Each species' form was chosen by ωB97M-V, allowing for outer waters, and so needn't be its lowest without them, or in another method. Against 184 pKa values of complexes and oxoacids that were measured, or follow from measured constants, ωB97M-V's values with no outer waters were 3.7 powers of ten off on average (61% of their mean size), with a mean error of −1.6. The other methods' average misses were: PBE0-D3(BJ) 3.7, r²SCAN-D4 3.6, LC-ωPBE-D3(BJ) 3.8, CCSD(T) 4.3 (on 98). Between like-charged cases that differ only in the ion or the ligand, the 1583 changes were off by 91% of their measured mean size, and 87% of the 1256 of a power of ten or more had the right sign. Within one oxidation state, the 564 changes were off by 118% of their measured mean size, and 85% of the 363 of a power of ten or more had the right sign. The check of ωB97M-V, whose marks were 2 powers of ten, 50% and 85%, was missed. "], "members": [{"member": "q = +1", "note": "[Mn(C₂HO₄)(H₂O)₄]⁺ ⇌ [Mn(C₂O₄)(H₂O)₄] + H⁺.", "ωB97M-V": -1.4, "PBE0-D3(BJ)": 1.2, "r²SCAN-D4": 0.0, "LC-ωPBE-D3(BJ)": 1.1}, {"member": "q = 0", "note": "[Mn(C₂O₄)(H₂O)₄] ⇌ [Mn(C₂O₄)(OH)(H₂O)₃]⁻ + H⁺.", "ωB97M-V": 11.4, "PBE0-D3(BJ)": 14.1, "r²SCAN-D4": 12.5, "LC-ωPBE-D3(BJ)": 14.1}], "agreement": {"margin": 0.5, "all methods": {"on_each_member's_sign": {"agree": 1, "disagree": 1}, "on_each_pair's_order": {"agree": 1, "disagree": 0}}, "PBE0-D3(BJ) against ωB97M-V": {"on_each_member's_sign": {"agree": 1, "disagree": 1}, "on_each_pair's_order": {"agree": 1, "disagree": 0}, "mean_difference": 2.65, "mean_absolute_difference_as_percent_of_the_mean_size": 41.4, "mean_absolute_difference_in_changes_between_members_as_percent_of_their_mean_size": 0.8}, "r²SCAN-D4 against ωB97M-V": {"on_each_member's_sign": {"agree": 1, "disagree": 0, "too_close_to_tell": 1}, "on_each_pair's_order": {"agree": 1, "disagree": 0}, "mean_difference": 1.25, "mean_absolute_difference_as_percent_of_the_mean_size": 19.5, "mean_absolute_difference_in_changes_between_members_as_percent_of_their_mean_size": 2.3}, "LC-ωPBE-D3(BJ) against ωB97M-V": {"on_each_member's_sign": {"agree": 1, "disagree": 1}, "on_each_pair's_order": {"agree": 1, "disagree": 0}, "mean_difference": 2.6, "mean_absolute_difference_as_percent_of_the_mean_size": 40.6, "mean_absolute_difference_in_changes_between_members_as_percent_of_their_mean_size": 1.6}}}]}